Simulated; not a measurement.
{"formula": "CrSb2S4Br", "space_group": "C2/m", "property": "effective masses", "method": {"name": "r²SCAN+rVV10 without spin–orbit coupling or phonons, as the bare bands' conductivity masses, averaged over each edge's carriers at 300 K", "program": "The DFT code and BoltzTraP2 26.3.1", "known_error": "We have no test on magnets, whose masses depend strongly on the functional."}, "notes": ["A carrier's mass is the harmonic mean over directions.", "The distance to the next band is the least at one k-point, among the states within 0.1 eV of the edge.", "Spin–orbit coupling on its heavy atoms can change the masses markedly.", "The moments are held in their order, which a real crystal may have lost at 300 K. Another order, even of nearly the same energy, can halve or double a heavy mass.", "The remaining notes are on the crystal's structure and ground state.", "Without a U, the gap in r²SCAN+rVV10 of a compound with moments on an open d shell can be several times too narrow.", "r²SCAN+rVV10 can choose the wrong magnetic order, or give one to a crystal that really has none."], "values": {"electron_mass_mₑ": 1.4, "electron_masses_by_direction_mₑ": {"along b": 1.1, "at 14° from the normal to the ab plane": 1.3, "at 14° from a": 2.3}, "electron_mass_within_layers_mₑ": 1.3, "electron_density_of_states_mass_mₑ": 2.3, "effective_density_of_conduction_states_at_300_K_per_cm3": 9e+19, "distance_to_the_next_conduction_band_of_its_spin_eV": 0.23, "hole_mass_mₑ": 0.84, "hole_masses_by_direction_mₑ": {"along b": 0.4, "at 10° from the normal to the ab plane": 1.3, "at 10° from a": 3.1}, "hole_mass_within_layers_mₑ": 0.64, "hole_density_of_states_mass_mₑ": 0.91, "effective_density_of_valence_states_at_300_K_per_cm3": 2.2e+19, "distance_to_the_next_valence_band_of_its_spin_eV": 0.2}, "structure": {"cell": {"a": 11.956, "b": 3.682, "c": 9.335, "beta": 117.24}, "sites": [["Cr", "2a", 0, 0, 0], ["Sb", "4i", 0.2103, 0, 0.7592], ["S", "4i", 0.1587, 0, 0.2813], ["S", "4i", 0.3885, 0, 0.0502], ["Br", "2d", 0, 0.5, 0.5]], "relaxed_in": "r²SCAN+rVV10", "starting_structure": "a calculated one, made by putting other elements into a structure from the Materials Project or the Crystallography Open Database and relaxing it with the learned potential PET-OMat"}, "ground_state": {"method": "r²SCAN+rVV10", "program": "dft", "energy_above_hull_meV_per_atom": 30, "magnetic_order": "antiferromagnetic"}, "notes_on_the_results": {"notes": ["The magnetic cell is twice as large as the crystal's primitive cell. That folds the bands, so the next band can be the same one, brought from another wavevector."]}, "run_times": {"this_property": ["r²SCAN+rVV10 single point with band energies, 6 runs (16 atoms, 120 k-points, spin-polarised): from 7 s (bands at 5 k-points) to 68 s (bands at 320 k-points) on 16 vCPUs, summing to 3.7 min.", "BoltzTraP2, band interpolation and Boltzmann transport (16 atoms, 8 bands, 566 irreducible k-points): 21 s on 4 vCPUs (AMD EPYC).", "Together these used 61 vCPU-minutes."]}}